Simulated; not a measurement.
{"formula": "HfTa2Al2", "space_group": "P4/mbm", "property": "optical response and colour of a metal", "method": {"name": "r²SCAN", "program": "dft", "known_error": "In our tests on 21 metals, its reflectance near 633 nm missed the measured one by 4 percentage points in the median, but by 19 to 28 in copper, TiN and AuAl₂, and in an earlier test by 38 in VN."}, "notes": ["The spectrum is that of independent particles, without local fields or spin–orbit coupling. The free electrons' damping isn't calculated, but taken as 0.1 eV. The transitions between bands are smeared by 0.1 eV, and their lifetimes, which would smooth peaks and dips, are left out.", "A reflectance is a flat surface's at normal incidence, and the colour is that of its mirror reflection in daylight. They and ε are means over polarisations. The film is free-standing and has that mean ε, and the sunlight is AM1.5G. The sphere is far smaller than the wavelength, and a value for a range is a mean over photon energy. The dip is the lowest clear local minimum from 390 to 750 nm, and its place is only rough.", "The lowest plasmon is taken as the first energy at which ε₁ rises through zero with an ε₂ under 2, or under 5 if that zero is sharp. The strongest peak of energy loss can lie far higher. Over 8 eV ε₁ often grazes zero, so the plasmon can be many eV wide, and another zero could have counted. Its energy hasn't been tested against measurement."], "values": {"unscreened_plasma_energy_of_free_electrons_eV": 4.25, "least_unscreened_plasma_energy_over_polarisations_eV": 2.56, "polarisation_of_plasmon_and_onset": "along c", "lowest_plasmon_eV": 18.64, "interband_onset_eV": null, "reflectance_percent": {"450 nm": 46, "550 nm": 44, "633 nm": 43, "650 nm": 43}, "permittivity_at_633_nm": {"ε1": 6.7, "ε2": 14}, "dip_in_reflectance": {"wavelength_nm": 640, "reflectance_percent": 43}, "interband_ε2": {"0.5 eV": 24, "0.75 eV": 23, "1 eV": 24, "1.25 eV": 17, "1.5 eV": 16, "2 eV": 14, "3 eV": 16, "5 eV": 9.6}, "colour_CIELAB": {"L*": 72, "a*": 1, "b*": -3, "C*": 3}, "sunlight_absorbed_by_an_opaque_piece_percent": 48, "daylight_through_a_10_nm_film_percent": 29, "width_of_hyperbolic_range_eV": 0.0, "absorption_of_a_small_sphere_in_water_um2_per_um3": {"400 to 700 nm": 13, "700 to 1350 nm": 6.7}, "mean_interband_ε2_from_800_to_2500_nm": 21}, "structure": {"cell": {"a": 7.168, "c": 3.427}, "sites": [["Hf", "2a", 0, 0, 0], ["Ta", "4h", 0.1736, 0.6736, 0.5], ["Al", "4g", 0.3767, 0.8767, 0]], "relaxed_in": "r²SCAN", "starting_structure": "a calculated one from the Alexandria database"}, "ground_state": {"method": "r²SCAN", "program": "dft", "energy_above_hull_meV_per_atom": 76, "magnetic_order": "none"}, "notes_on_the_results": {"notes": ["The free electrons' plasma energy is 4.25 eV (2.6 across c and 6.4 along c). The plasmon is given for light polarised along c, where the crystal conducts best. That polarisation's ε₁ first rises through zero at 1.80 eV, but with an ε₂ of 10 that is too damped to count as a plasmon. The lowest zero that is sharp, or has little loss, is the plasmon at 18.64 eV.", "Up to 8 eV, the mean ε₂ of the transitions between bands has a local peak of 9.4 at 6.9 eV. For light polarised along c, the ε₂ of the transitions between bands is already over 1 at 0.3 eV, the lowest energy that is looked at, so no onset is given. A clear window, in which it stays under 1 just above the plasmon, is looked for only where the plasmon lies under 5 eV.", "At 633 nm, depending on the polarisation, it reflects 44% across c and 40% along c, a contrast of 4 points.", "The absorption of a small sphere of it in water has no strong, clear peak between 0.5 and 5 eV, but rises to 47 μm² per μm³ by 5 eV. The sphere's plasmon needs ε₁ near −3.5 and a small ε₂.", "From 0.51 eV to 1.80 eV, ε₁ is negative for one polarisation and positive for another, and that is the widest of several such stretches. But to count as hyperbolic it has to be larger in size than ε₂ in both, and no such range is 0.05 eV wide. Within that stretch it comes nearest at 1.44 eV, where ε is 9.3 + 20i across c and −7.0 + 11i along c."]}, "run_times": {"this_property": ["r²SCAN single point with independent-particle optics (10 atoms, 350 k-points, 175-point k-mesh for the optics, 143 bands, k·p interpolation between the k-points): 57 s on 4 vCPUs (AMD EPYC)."]}}